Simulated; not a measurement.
{"formula": "CsTcH2F8", "space_group": "P-1", "property": "Bader charges", "method": {"name": "r²SCAN, with Bader's analysis of the density", "program": "our DFT code", "known_error": "In our tests on over 100 crystals, our DFT code's and VASP's mean charges of an element differed by 0.01 e in the median, and by about 0.3 e at most, in perchlorates, where our DFT code's match a calculation with all the electrons."}, "notes": ["Sites are numbered by element in the order of the structure's list, and are given only where an element's atoms differ by 0.05 e or more.", "A Bader charge is not an oxidation state: in a salt it's usually smaller, and in an alloy it also counts how the atoms share the space.", "Our own script averages the atoms' charges, and gives any maximum of the density on a bond between two like atoms of a non-metal or metalloid to those atoms.", "The remaining notes are on the crystal's structure and ground state.", "r²SCAN can choose the wrong magnetic order, or give one to a crystal that really has none."], "caution": "The crystal's structure or ground state is in some doubt; see the notes after the results.", "values": {"mean_charges_e": {"Cs": 0.96, "Tc": 2.73, "H": 0.75, "F": -0.65}, "charges_of_unlike_sites_e": {"F1": -0.57, "F2": -0.58, "F3": -0.66, "F4": -0.78}, "mean_basin_volumes_Å3": {"Cs": 35.1, "Tc": 9.3, "H": 1.1, "F": 16.7}}, "structure": {"cell": {"a": 5.6, "b": 5.123, "c": 7.974, "alpha": 87.57, "beta": 117.34, "gamma": 112.22}, "sites": [["Cs", "1a", 0, 0, 0], ["Tc", "1g", 0, -0.5, 0.5], ["H", "2i", 0.4465, 0.3057, 0.8259], ["F", "2i", 0.1406, 0.4271, 0.3455], ["F", "2i", 0.3615, 0.7959, 0.6491], ["F", "2i", 0.1343, 0.2418, 0.6646], ["F", "2i", 0.3733, 0.6606, 1.0604]], "relaxed_in": "r²SCAN", "starting_structure": "a calculated one from the Alexandria database"}, "ground_state": {"method": "r²SCAN", "program": "our DFT code", "energy_above_hull_meV_per_atom": 0, "magnetic_order": "ferromagnetic", "kind_of_order_is_decided_in_this_method": false}, "notes_on_the_results": {"notes": ["The basins leave out 3% of the cell, where the density is under 0.001 electrons per bohr³.", "The remaining notes are on the crystal's structure and ground state.", "The magnetic order is undecided, since the lowest states are too close to rank with confidence.", "Without a U, the gap in r²SCAN of a compound with moments on an open d shell can be several times too narrow."]}, "run_times": {"this_property": ["Our DFT code, r²SCAN single point with Bader charges (12 atoms, 224 k-points, spin-polarised): 19 s on 16 vCPUs (AMD EPYC)."]}}